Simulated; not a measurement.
{"formula": "AgCrF5", "space_group": "C2/m", "property": "relaxed structure and formation energy", "method": {"name": "r²SCAN+U (U = 1 eV on Cr)", "program": "dft", "known_error": "On oxides and halides with a U in our tests, it missed measured formation enthalpies by 0.03 eV per atom and volumes by 1% on average. Its competing phases and elements may have used any of our builds. Put on one zero, their energies agreed within 0.13 meV per atom in nine of ten, but about one magnetic run in fifty ended in another state."}, "notes": ["The hull is built from a list of measured and predicted phases of these elements, in the same method. Most of those were relaxed by a learned potential and then loosely by DFT, which in a few left the potential's cell as it was.", "The energies of the metals with a U, and of O₂, F₂ and Cl₂, each have a shift that is fitted to measured formation enthalpies.", "In our tests on fluorides of Cr and Co, the method favoured the metal's higher valence by about 0.2 eV per metal atom, which bears on the energy above the hull.", "A label such as F1 counts that element's sites, in the structure's order.", "The formation energy is relative to fcc Ag, Cr's fitted energy and F₂'s fitted energy.", "Its gap is called direct or indirect in the zone of the magnetic cell, which is twice as large as the crystal's primitive cell and folds its bands.", "r²SCAN+U can choose the wrong magnetic order, or give one to a crystal that really has none."], "caution": "Some of these results are doubtful; see the notes after them.", "structure": {"cell": {"a": 7.259, "b": 7.937, "c": 3.828, "beta": 116.25}, "sites": [["Ag", "2a", 0, 0, 0], ["Cr", "2b", 0, 0.5, 0], ["F", "2d", 0, 0.5, 0.5], ["F", "4g", 0, 0.2621, 0], ["F", "4i", 0.2088, 0, 0.7475]], "relaxed_in": "r²SCAN+U (U = 1 eV on Cr)", "before_relaxation": {"source": "a calculated one from the Alexandria database", "space_group": "Immm", "cell": {"a": 3.884, "b": 6.628, "c": 8.029}, "sites": [["Ag", "2a", 0, 0, 0], ["Cr", "2c", 0.5, 0.5, 0], ["F", "2d", 0.5, 0, 0.5], ["F", "4h", 0, 0.2927, 0.5], ["F", "4i", 0, 0, 0.2586]]}}, "values": {"formation_energy_eV_per_atom": -2.282, "energy_above_hull_meV_per_atom": 33, "band_gap_eV": 0.49, "gap_is_direct": false, "least_direct_gap_eV": 0.53, "density_g_per_cm3": 4.28, "volume_Å3_per_atom": 14.13, "magnetic_order": "antiferromagnetic", "kind_of_order_is_decided_in_this_method": true, "net_moment_μB_per_formula_unit": 0.0, "dimensions_of_bonding": 3, "is_polar": false, "nearest_neighbours_Å": {"Cr–F": 1.89, "Ag–F": 2.08}, "neighbours": {"Ag": "6 F (2 at 2.08, 2 at 2.13 and 2 at 2.58 Å) [AgF₆ octahedron, uneven bonds, angles 72 to 108°]", "Cr": "6 F (2 at 1.89, 2 at 1.90 and 2 at 1.91 Å) [CrF₆ octahedron]", "F1": "2 Cr at 1.91 Å (180° apart)", "F2": "1 Cr at 1.89 Å and 1 Ag at 2.08 Å (Cr–F–Ag 180°)", "F3": "1 Cr at 1.90 Å and 2 Ag at 2.13 and 2.58 Å"}, "shortest_distances_of_other_pairs_Å": {"Ag–Cr": 3.63, "Ag–Ag": 3.83, "Cr–Cr": 3.83}, "lowest_mixture_of_other_formulas": [{"formula": "CrF3", "space_group": "R-3c", "share_of_atoms": 0.571, "formation_energy_eV_per_atom": -3.044, "structure_is_from": "the Materials Project"}, {"formula": "AgF2", "space_group": "Pbca", "share_of_atoms": 0.429, "formation_energy_eV_per_atom": -1.342, "structure_is_from": "the Materials Project"}], "energy_above_that_mixture_meV_per_atom": 33}, "notes_on_the_results": {"notes": ["A learned potential took the relaxation's first steps, and DFT finished it. Its relaxation looked for no distortion of lower symmetry, except any that an order of spins or orbitals brings. A separate calculation of its harmonic phonons, in the same method, gave an imaginary mode. That may mean that the crystal would distort at 0 K, but in a metal or a magnet it can also be only an error of that calculation. These values are for the structure as given.", "The crystal's relaxation began in space group Immm with 7 atoms in the primitive cell, and didn't keep that symmetry.", "Through its 6 F, Ag shares edges with 2 Ag, and corners with 6 Cr. Through its 6 F, Cr shares corners with 6 Ag and 2 Cr (Cr–F–Cr 180°).", "No other structure of this formula was found to lie lower.", "Occupations of the d shells' natural orbitals, out of 1 for each spin, with U = 1 eV on Cr: Cr, majority 0.97 × 2, 0.92, 0.26, 0.23 and minority 0.20, 0.18, 0.10 × 2, 0.09.", "The electrons with a U may settle in several states, and this is the lowest that a search found in this cell.", "The crystal has moments on Ag, which has no U, and in our tests on such compounds the gap in r²SCAN+U was typically a third of HSE06's."]}, "run_times": {"relaxation_and_ground_state": ["The learned potential PET-OMat, first guess at the structure, which DFT may not use (7 atoms): 9 s on 4 vCPUs (AMD EPYC).", "r²SCAN+U single point, 29 runs: from 6 s (7 atoms, 192 k-points, light settings) to 27 s (7 atoms, 432 k-points, spin-polarised) on 4 vCPUs (AMD EPYC), summing to 6.3 min.", "r²SCAN+U single point, 16 runs (spin-polarised): from 10 s (7 atoms, 480 k-points) to 19 s (28 atoms, 64 k-points, light settings) on 16 vCPUs (AMD EPYC), summing to 3.6 min.", "r²SCAN+U search for the lowest filling of the orbitals, 3 runs (spin-polarised, light settings): from 6 s (14 atoms, 18 k-points) to 40 s (7 atoms, 32 k-points) on 4 vCPUs (AMD EPYC), summing to 58 s.", "r²SCAN+U relaxation, 9 runs (spin-polarised): from 12 s (7 atoms, 192 k-points, 6 steps) to 28 s (14 atoms, 200 k-points, 6 steps) on 16 vCPUs (AMD EPYC), summing to 2.6 min.", "r²SCAN+U relaxation, 3 runs (7 atoms): from 15 s (360 k-points, 5 steps) to 31 s (360 k-points, 9 steps) on 4 vCPUs (AMD EPYC), summing to 72 s.", "r²SCAN+U single point with band energies, 2 runs (14 atoms, 200 k-points, spin-polarised): 14 s (bands at 56 k-points) and 21 s (bands at 173 k-points) on 16 vCPUs (AMD EPYC).", "Together these used 2.4 vCPU-hours."]}}